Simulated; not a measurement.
{"formula": "Rb2ZrO3", "space_group": "Cmcm", "property": "relaxed structure and formation energy", "method": {"name": "r²SCAN", "program": "dft", "known_error": "On oxides and halides in our tests, it missed measured formation enthalpies by 0.07 eV per atom and volumes by 1% on average. Its competing phases and elements may have used any of our builds. Put on one zero, their energies agreed within 0.13 meV per atom in nine of ten, but about one magnetic run in fifty ended in another state."}, "notes": ["A learned potential took the relaxation's first steps, and DFT finished it. No distortion of lower symmetry was looked for, except any that an order of spins or orbitals brings, so the crystal may be unstable against one.", "The hull is built from a list of measured and predicted phases of these elements, in the same method. Most of those were relaxed by a learned potential and then loosely by DFT, which in a few left the potential's cell as it was.", "In our tests the cohesive energies of 22 transition metals missed by 0.4 eV per atom on average, and a compound carries its elements' errors in proportion.", "A label such as O1 counts that element's sites, in the structure's order.", "The formation energy is relative to bcc Rb, ω-Zr (lower in r²SCAN than its usual form) and O₂ molecules.", "The gap in r²SCAN is typically 20 to 30% too narrow, by our tests."], "caution": "Some of these results are doubtful; see the notes after them.", "structure": {"cell": {"a": 10.765, "b": 7.401, "c": 5.895}, "sites": [["Rb", "8g", 0.1629, 0.1425, 0.25], ["Zr", "4c", 0, 0.5876, 0.25], ["O", "4c", 0, 0.8456, 0.25], ["O", "8e", 0.3754, 0, 0]], "relaxed_in": "r²SCAN", "before_relaxation": {"source": "a calculated one from the Open Quantum Materials Database", "space_group": "Cmcm", "cell": {"a": 10.758, "b": 7.378, "c": 5.896}, "sites": [["Rb", "8g", 0.1631, 0.1442, 0.25], ["Zr", "4c", 0, 0.5888, 0.25], ["O", "4c", 0, 0.8505, 0.25], ["O", "8e", 0.3732, 0, 0]]}}, "values": {"formation_energy_eV_per_atom": -2.665, "energy_above_hull_meV_per_atom": 0, "cohesive_energy_eV_per_atom": 5.28, "band_gap_eV": 4.25, "gap_is_direct": false, "least_direct_gap_eV": 4.29, "density_g_per_cm3": 4.39, "volume_Å3_per_atom": 19.57, "magnetic_order": "none", "dimensions_of_bonding": 3, "is_polar": false, "nearest_neighbours_Å": {"Zr–O": 1.91, "Rb–O": 2.81}, "neighbours": {"Rb": "7 O (5 at 2.81 to 3.06 and 2 at 3.43 Å) [1 more O at 3.93 Å]", "Zr": "5 O (1 at 1.91 and 4 at 2.10 Å) [ZrO₅ square pyramid]", "O1": "1 Zr at 1.91 Å and 6 Rb (2 at 2.81 and 4 at 3.43 Å)", "O2": "2 Zr at 2.10 Å (100° apart) and 4 Rb (2 at 2.92 and 2 at 3.06 Å)"}, "shortest_distances_of_other_pairs_Å": {"Zr–Zr": 3.22, "Rb–Rb": 3.51, "Rb–Zr": 3.65}, "lowest_mixture_of_other_formulas": [{"formula": "Rb4ZrO4", "space_group": "P-1", "share_of_atoms": 0.562, "formation_energy_eV_per_atom": -2.2, "structure_is_from": "OQMD"}, {"formula": "Rb4Zr5O12", "space_group": "P-3m1", "share_of_atoms": 0.438, "formation_energy_eV_per_atom": -3.152, "structure_is_by_analogy": true}], "energy_above_that_mixture_meV_per_atom": -48}, "notes_on_the_results": {"notes": ["Through its 5 O, Zr shares edges with 2 Zr. That count leaves out Rb.", "Another structure of this formula, one from the Materials Project in space group Pnma, is level with the crystal, and has nearly the same volume.", "The relaxed crystal is itself among the listed phases, one built by analogy with a form of Cs₂ZrO₃.", "No moments survive from a start with parallel spins.", "The band gap is indirect, from the zone-boundary point k = (1, 0, 0) to Γ. The least direct gap lies at Γ. Here k is in the reciprocal axes of the conventional cell."]}, "run_times": {"relaxation_and_ground_state": ["The learned potential PET-MAD, first guess at the structure, which DFT may not use (12 atoms): 11 s on 4 vCPUs (Intel Xeon).", "r²SCAN single point, 2 runs (12 atoms): 10 s (36 k-points, spin-polarised) and 14 s (160 k-points) on 4 vCPUs (AMD EPYC).", "r²SCAN relaxation (12 atoms, 36 k-points, 5 steps): 11 s on 4 vCPUs (AMD EPYC).", "r²SCAN single point with band energies, 2 runs (12 atoms, 36 k-points): 8 s (bands at 8 k-points) and 15 s (bands at 70 k-points) on 4 vCPUs (AMD EPYC).", "Together these used 4.6 vCPU-minutes."]}}